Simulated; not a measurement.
{"formula": "Li2Pt3B", "space_group": "P4_332", "property": "sound speeds, the Debye temperature, and rough estimates of the thermal conductivity", "method": {"name": "Christoffel's equation for sound, starting from the crystal as relaxed in revPBE+D3", "program": "dft", "in_general": "The elastic constants, from strained cells in the ground state's own method, give the speeds and the Debye temperature. Cahill's model gives the conductivity of a glass, and Slack's formula a rough one for the crystal, with no scattering calculated and the anharmonicity guessed from Poisson's ratio. In our test on 51 measured crystals, with r²SCAN's elastic constants, Slack's was typically off by a factor of 2.6, either way. The ground state's own program gives the stresses. Our own scripts fit the elastic constants to them, and apply the published formulas."}, "caution": "Some of these results are doubtful; see the notes after them.", "values": {"longitudinal_sound_speed_of_a_polycrystal_in_km/s": null, "shear_sound_speed_of_a_polycrystal_in_km/s": null, "Debye_mean_of_the_sound_speeds_in_km/s": null, "highest_sound_speed_in_any_direction_in_km/s": null, "lowest_sound_speed_in_any_direction_in_km/s": null, "acoustic_impedance_of_a_polycrystal_in_MRayl": null, "Debye_temperature_from_the_elastic_constants_in_K": null, "least_lattice_thermal_conductivity_at_300_K_by_Cahill's_model_in_W/(m_K)": null, "lattice_thermal_conductivity_at_300_K_by_Slack's_formula_in_W/(m_K)": null}, "structure": {"cell": {"a": 6.701}, "sites": [["Li", "8c", 0.4453, 0.4453, 0.4453], ["Pt", "12d", 0.125, 0.6897, 0.5603], ["B", "4a", 0.125, 0.125, 0.125]], "relaxed_in": "revPBE+D3", "starting_structure": "a measured one from the Crystallography Open Database"}, "notes_on_the_results": {"notes": ["Sound, from the elastic constants by the DFT code's revPBE+D3: there are no speeds to give.", "Stiffness: a strain of about 2% moves atoms by up to 0.20 Å, which gains up to 11 meV per atom, so the crystal is unstable or nearly so, and there are no reliable elastic constants.", "A linear fit to the stresses all the same gives, in GPa, C₁₁ = 224, C₁₂ = 153, C₄₄ = 72.8 (atoms relaxed under strains of about 2%). Hill's mean of those gives a bulk modulus of 177 GPa and a shear modulus of 54.5 GPa. These numbers may be far off, and don't count as results."]}, "run_times": {"this_calculation": ["revPBE+D3 relaxation in a fixed cell for the elastic constants, 2 runs (24 atoms, 10×10×10 k-mesh, 14 steps): 7.4 to 7.7 min each on 16 vCPUs (AMD EPYC).", "revPBE+D3 single point for the elastic constants (24 atoms, 10×10×10 k-mesh): 9 s on 16 vCPUs (AMD EPYC).", "Together these used 4.1 vCPU-hours."]}}